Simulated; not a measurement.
{"formula": "ZrMoSi", "space_group": "I4/mmm", "property": "plasma frequency and Fermi velocity", "method": {"name": "r²SCAN", "program": "The DFT code and BoltzTraP2 26.3.1", "known_error": "In our tests on 28 metals, its plasma frequencies missed the measured ones by 13% in the median and were mostly too high, most of all in the magnets Fe and FeSn, at 1.7 and 2.6 times the measured."}, "notes": ["BoltzTraP2 interpolated the bands from 322 irreducible k-points. The sums over the Fermi surface are at 300 K, without spin–orbit coupling. The plasma frequency is Drude's, unscreened. All electrons are taken to have one mean free path λ, which isn't calculated. Correlations that make electrons heavier are left out."], "caution": "The crystal's structure or ground state is in some doubt; see the notes after the results.", "structure": {"cell": {"a": 3.785, "c": 14.375}, "sites": [["Zr", "4e", 0, 0, 0.1741], ["Mo", "4c", 0, 0.5, 0], ["Si", "4e", 0, 0, 0.3692]], "relaxed_in": "r²SCAN", "starting_structure": "a calculated one from the Alexandria database"}, "values": {"plasma_frequency_eV": 4.42, "rms_fermi_velocity_1e5_m_per_s": 5.3, "resistivity_times_mean_free_path_1e-16_ohm_m2": 14.2, "lowest_plasma_frequency_eV": 4.41, "highest_plasma_frequency_eV": 4.43, "resistivity_times_mean_free_path_along_best_axis_1e-16_ohm_m2": 13.9, "resistivity_times_mean_free_path_along_worst_axis_1e-16_ohm_m2": 14.8}, "ground_state": {"method": "r²SCAN", "program": "dft", "energy_above_hull_meV_per_atom": 86, "magnetic_order": "none"}, "notes_on_the_results": {"notes": ["The plasma frequency is 4.41 eV in the ab plane and 4.43 along c, with a root mean square of 4.42. On their own k-mesh, these sums have 0.46 states per eV and atom at the Fermi level.", "The resistivity times λ is 13.9 × 10⁻¹⁶ Ω m² in the ab plane and 14.8 along c, with a harmonic mean of 14.2.", "The remaining notes are on the crystal's structure and ground state.", "The crystal's relaxation began in space group Immm with 6 atoms in the primitive cell, and ended within 0.03 Å of the higher symmetry of space group I4/mmm.", "The crystal lies 86 meV per atom above another structure of this formula, one from the Materials Project in space group Pnma."]}, "run_times": {"this_property": ["r²SCAN single point with band energies (6 atoms, 512 k-points, bands at 143 k-points): 14 s on 4 vCPUs (AMD EPYC).", "r²SCAN single point with band energies, 2 runs (6 atoms, 512 k-points): 9 s (bands at 322 k-points) and 11 s (bands at 320 k-points) on 16 vCPUs (Intel Xeon).", "BoltzTraP2, band interpolation and Boltzmann transport, 2 runs (6 atoms, 7 bands): 4 s (143 irreducible k-points) and 5 s (322 irreducible k-points) on 4 vCPUs (AMD EPYC).", "Together these used 6.9 vCPU-minutes."]}}